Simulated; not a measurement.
{"formula": "La2IBr2", "space_group": "C2/m", "property": "magnetic ground state among collinear orders", "method": {"name": "r²SCAN+rVV10", "program": "dft", "known_error": "On oxides and halides that come out as metals without a U in our tests, it told rightly whether a magnet has a net moment or is an antiferromagnet in 25 of 44, and gave moments to 32 of 38 that have no magnetic order. Its competing phases and elements may have used any of our builds. Put on one zero, their energies agreed within 0.13 meV per atom in nine of ten, but about one magnetic run in fifty ended in another state."}, "notes": ["The moments are spins alone, and a site's is that within a sphere whose radius is about 0.4 of its atom's shortest bond.", "A label such as La1 counts that element's sites, in the structure's order.", "The values with spin–orbit coupling rest on a further run, with no atom moved and the spins started along c. All the others leave it out.", "The polarisation is averaged over about 0.1 eV.", "Without a U, r²SCAN+rVV10 can turn an insulating oxide or halide with moments into a metal.", "r²SCAN+rVV10 can give a metal moments that are too large, or that the real one lacks, and can choose the wrong order."], "caution": "Some of these results are doubtful; see the notes after them.", "values": {"magnetic_order": "ferromagnetic", "kind_of_order_is_decided_in_this_method": false, "net_moment_μB_per_formula_unit": 0.13, "magnetisation_T": 0.009, "site_moments_μB": {"La1": -0.03, "La2": 0.08}, "spin_polarisation_at_fermi_level_percent": 10, "with_spin_orbit": {"net_spin_moment_μB_per_formula_unit": 0.21}, "without_it_on_the_same_k_points": {"net_spin_moment_μB_per_formula_unit": 0.22}, "list_of_orders": [{"order": "parallel spins", "energy_meV_per_magnetic_atom": 0}, {"order": "no moments", "energy_meV_per_magnetic_atom": 3.1}]}, "structure": {"cell": {"a": 13.483, "b": 5.982, "c": 8.666, "beta": 108.41}, "sites": [["La", "4i", 0.0059, 0, 0.286], ["La", "4i", 0.3531, 0, 0.4298], ["I", "4i", 0.1702, 0, 0.0785], ["Br", "4i", 0.1895, 0, 0.6118], ["Br", "4i", 0.4996, 0, 0.2185]], "relaxed_in": "r²SCAN+rVV10", "starting_structure": "a calculated one from the Alexandria database"}, "ground_state": {"method": "r²SCAN+rVV10", "program": "dft", "energy_above_hull_meV_per_atom": 43}, "notes_on_the_results": {"notes": ["By their coarse meshes of k-points, the list's energies can be several meV off.", "The magnetic order is undecided, since the lowest states are too close to rank with confidence. The values are for one of them. The pairs that Br bridges at over 140° are La–Br–La at 5.98 Å (158°).", "No state is clearly lower than this one, of those found from seven collinear starts. The list's distances and energies, per magnetic atom, are from rougher runs with fewer k-points, on the structure relaxed from parallel spins. With the full k-points, and relaxed only where that promised a gain, the best other state lies 2.2 meV per magnetic atom higher. One rougher run, whose opposed spins are slight within the atomic spheres, ended 1.2 meV per magnetic atom below parallel spins, and isn't counted among the other states. The atoms that count as magnetic here are half of the La.", "Its states at the Fermi level have no value with spin–orbit coupling, since the ground state and the further runs with it and without it don't all have the same net moment, which may or may not be the coupling's doing."]}}